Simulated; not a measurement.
{"formula": "Ba2Pt4AgSn3", "space_group": "P-4m2", "property": "relaxed structure and formation energy", "method": {"name": "r²SCAN", "program": "our DFT code", "known_error": "On alloys and other crystals with few anions or none in our tests, it missed measured formation enthalpies by 0.05 eV per atom and volumes by 1.5% on average. Its competing phases and elements may have used any of our builds. Put on one zero, their energies agreed within 0.13 meV per atom in nine of ten, but about one magnetic run in fifty ended in another state."}, "notes": ["A learned potential took the relaxation's first steps, and DFT finished it. No distortion of lower symmetry was looked for, except any that an order of spins or orbitals brings, so the crystal may be unstable against one.", "The values with spin–orbit coupling rest on a further run, with no atom moved. All the others leave it out. In our tests on six compounds, our DFT code and VASP differed by 0.01 eV per atom on average in the coupling's effect on the formation energy.", "The hull is built from a list of measured and predicted phases of these elements, in the same method. Most of those were relaxed by a learned potential and then loosely by DFT, which in a few left the potential's cell as it was.", "In our tests the cohesive energies of 22 transition metals missed by 0.4 eV per atom on average, and a compound carries its elements' errors in proportion.", "The states at the Fermi level are averaged over about 0.1 eV.", "A label such as Pt1 counts that element's sites, in the structure's order.", "The formation energy is relative to bcc Ba, fcc Pt, fcc Ag and grey Sn.", "Our list of phases has no other structure of this formula, so none was compared.", "r²SCAN puts grey tin, the reference for Sn, about 0.1 eV per atom too far below white tin, the metal (against the real difference in Mehl et al., arXiv:2010.07168). So a metal's formation energy can be about 0.1 eV too high for each Sn atom, as our fit to measured intermetallics also finds, with a wide scatter. That changes its energy above the hull only where elemental Sn is a competing phase."], "values": {"formation_energy_eV_per_atom": -0.744, "energy_above_hull_meV_per_atom": 38, "cohesive_energy_eV_per_atom": 4.69, "band_gap_eV": 0.0, "states_at_fermi_level_per_eV_per_atom": 0.49, "unenhanced_sommerfeld_coefficient_mJ_per_K2_per_mol_of_atoms": 1.15, "density_g_per_cm3": 10.52, "volume_Å3_per_atom": 23.97, "magnetic_order": "none", "formation_energy_with_spin_orbit_eV_per_atom": -0.709, "band_gap_with_spin_orbit_eV": 0.0, "states_at_fermi_level_with_spin_orbit_per_eV_per_atom": 0.51, "dimensions_of_bonding": 3, "is_polar": false, "nearest_neighbours_Å": {"Pt–Sn": 2.67, "Pt–Ag": 2.75, "Ba–Ag": 3.56}, "neighbours": {"Ba": "2 Ag at 3.56 Å, 6 Sn (2 at 3.56 and 4 at 3.63 Å) and 8 Pt (4 at 3.56 and 4 at 3.60 Å) [1 more Sn at 4.00 Å]", "Pt1 and Pt2": "4 Sn at 2.69 Å, 4 Pt at 3.34 Å and 4 Ba at 3.60 Å", "Pt3": "3 Sn (1 at 2.67 and 2 at 2.75 Å), 2 Ag at 2.75 Å and 4 Ba at 3.56 Å", "Ag": "4 Pt at 2.75 Å, 4 Sn at 3.34 Å and 4 Ba at 3.56 Å [distorted cuboctahedron]", "Sn1": "4 Pt at 2.75 Å, 4 Ag at 3.34 Å and 4 Ba at 3.56 Å [distorted cuboctahedron]", "Sn2": "5 Pt (1 at 2.67 and 4 at 2.69 Å) and 4 Ba at 3.63 Å [1 more Ba at 4.00 Å]"}, "lowest_mixture_of_other_formulas": [{"formula": "BaPt2Sn2", "space_group": "P2_1/m", "share_of_atoms": 0.75, "formation_energy_eV_per_atom": -0.869, "structure_is_from": "OQMD"}, {"formula": "BaPt2", "space_group": "Fd-3m", "share_of_atoms": 0.15, "formation_energy_eV_per_atom": -0.863, "structure_is_from": "the Materials Project"}, {"formula": "Ag", "share_of_atoms": 0.1}], "energy_above_that_mixture_meV_per_atom": 38}, "structure": {"cell": {"a": 4.722, "c": 10.752}, "sites": [["Ba", "2g", 0, 0.5, 0.2522], ["Pt", "1a", 0, 0, 0], ["Pt", "1b", 0.5, 0.5, 0], ["Pt", "2g", 0, 0.5, 0.632], ["Ag", "1c", 0.5, 0.5, 0.5], ["Sn", "1d", 0, 0, 0.5], ["Sn", "2g", 0, 0.5, 0.8804]], "relaxed_in": "r²SCAN", "before_relaxation": {"source": "a calculated one from the Alexandria database", "space_group": "P-4m2", "cell": {"a": 4.768, "c": 10.802}, "sites": [["Ba", "2g", 0, 0.5, 0.2515], ["Pt", "1a", 0, 0, 0], ["Pt", "1b", 0.5, 0.5, 0], ["Pt", "2g", 0, 0.5, 0.6327], ["Ag", "1c", 0.5, 0.5, 0.5], ["Sn", "1d", 0, 0, 0.5], ["Sn", "2g", 0, 0.5, 0.8816]]}}, "notes_on_the_results": {"notes": ["No lower state came from starting with parallel or opposed spins."]}, "run_times": {"relaxation_and_ground_state": ["The learned potential PET-MAD, first guess at the structure, which DFT may not use (10 atoms): 15 s on 4 vCPUs (AMD EPYC).", "Our DFT code, r²SCAN single point, 11 runs: from 13 s (10 atoms, 128 k-points, light settings) to 67 s (20 atoms, 64 k-points, spin-polarised, light settings) on 4 vCPUs (AMD EPYC), summing to 4.9 min.", "Our DFT code, r²SCAN single point (20 atoms, 64 k-points, spin-polarised, light settings): 31 s on 16 vCPUs (AMD EPYC).", "Our DFT code, r²SCAN relaxation (10 atoms, 192 k-points, 5 steps): 14 s on 16 vCPUs (AMD EPYC).", "Our DFT code, r²SCAN single point with band energies (10 atoms, 196 k-points, bands at 111 k-points): 20 s on 16 vCPUs (AMD EPYC).", "Our DFT code, r²SCAN single point with density of states (10 atoms, 72 k-points, 576-point k-mesh for the density of states): 37 s on 4 vCPUs (AMD EPYC).", "Our DFT code, r²SCAN+SOC single point with density of states (10 atoms, 72 k-points, 576-point k-mesh for the density of states): 33 s on 16 vCPUs (AMD EPYC).", "Together these used 49 vCPU-minutes."]}}